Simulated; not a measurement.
{"formula": "KPu2SnCl8", "space_group": "P2/m", "property": "orbital make-up of the electronic states", "method": {"name": "r²SCAN+U (U = 1 eV on Pu), with Löwdin's projections of the states", "program": "dft", "known_error": "We haven't tested it with a U on an f shell, and without a U another choice of orbitals often changes a share by 10 to 60% of itself, and typically moves a centre by 0.1 eV, or by 0.3 for an early metal's d and 0.7 for a metal's p."}, "notes": ["The DFT code projects the states on free atoms' orbitals, made orthogonal by Löwdin's method, and our own script averages over energy, so counts and shares are approximate.", "A shell's centre is the mean energy of the middle 80% of its filled states, over all its element's atoms, and its marks are the means around their 10% and 90% points. Its count includes its share of the bonds, so a formally empty shell has one too.", "The U lowers the filled states of the shell that it acts on and raises the empty ones, so these figures depend on its size.", "In reality the 5f states of Pu are much changed by spin–orbit coupling and by correlation, which are left out, so their figures are only a rough guide.", "Densities of states are of both spins, and are converged to about 5%, except beside narrow peaks and in dips. Those at the Fermi level are averaged over about 0.1 eV, so beside a steep edge they take in its tail.", "The empty d shell of K isn't projected on, though those of Ca, Sr and Ba are. So the other atoms' figures take in part of that weight, and can read up to about a fifth higher than they would beside one of those three.", "The rest of the states lies in shells that aren't named, such as most elements' outer s, or in no orbital, as between the atoms. Most metals' empty p shells aren't projected on, so their neighbours' counts and shares take in part of that weight.", "The d shell of Pu is wide enough to take in part of the neighbours' states, so its weight in the filled states and at the Fermi level can be too high.", "These states are calculated without spin–orbit coupling, which would split Sn 5p.", "The remaining notes are on the crystal's structure and ground state.", "The ground state's moments on plutonium are the spins alone, without the orbital moments that spin–orbit coupling brings. The real moments on plutonium, and their order, may be quite different, and in many such metals they vanish.", "r²SCAN+U can choose the wrong magnetic order, or give one to a crystal that really has none."], "caution": "The crystal's structure or ground state is in some doubt; see the notes after the results.", "values": {"filled_shells": {"K 3p": {"electrons_per_atom": 5.9, "centre_eV": -14.81, "lower_mark_eV": -14.8, "upper_mark_eV": -14.8}, "Pu 6d": {"electrons_per_atom": 1.1, "centre_eV": -5.55, "lower_mark_eV": -6.8, "upper_mark_eV": -4.6}, "Pu 5f": {"electrons_per_atom": 5.6, "centre_eV": -1.45, "lower_mark_eV": -2.5, "upper_mark_eV": -0.7}, "Sn 5s": {"electrons_per_atom": 1.9, "centre_eV": -7.11, "lower_mark_eV": -8.9, "upper_mark_eV": -3.0}, "Sn 5p": {"electrons_per_atom": 1.1, "centre_eV": -6.1, "lower_mark_eV": null, "upper_mark_eV": -5.2}, "Cl 3p": {"electrons_per_atom": 5.4, "centre_eV": -5.12, "lower_mark_eV": -6.2, "upper_mark_eV": -4.3}}, "states_at_the_fermi_level_per_eV_per_atom": 0.43, "mean_states_per_eV_per_atom_in_ranges_from_the_fermi_level": {"−1.5 to 0 eV": 0.32, "−0.3 to 0 eV": 0.28, "0 to 0.3 eV": 0.27, "0 to 1.5 eV": 0.32}, "shares_at_the_fermi_level_percent": {"Pu 5f": 94, "Cl 3p": 3, "Sn 5p": 1, "Pu 6d": 1, "the rest": 1}, "states_at_the_fermi_level_per_eV_per_atom_of_its_element": {"Pu 6d": 0.014, "Pu 5f": 2.42, "Sn 5s": 0.002, "Sn 5p": 0.062, "Cl 3p": 0.021}}, "structure": {"cell": {"a": 6.602, "b": 8.79, "c": 6.664, "beta": 91.2}, "sites": [["K", "1a", 0, 0, 0], ["Pu", "2l", 0.5, 0.2504, 0.5], ["Sn", "1b", 0, 0.5, 0], ["Cl", "2m", 0.2738, 0, 0.633], ["Cl", "2n", 0.2672, 0.5, 0.6521], ["Cl", "4o", 0.2506, 0.2682, 0.1592]], "relaxed_in": "r²SCAN+U (U = 1 eV on Pu)", "starting_structure": "a calculated one from the Alexandria database"}, "ground_state": {"method": "r²SCAN+U", "program": "dft", "energy_above_hull_meV_per_atom": 133, "magnetic_order": "ferromagnetic", "kind_of_order_is_decided_in_this_method": false}, "notes_on_the_results": {"notes": ["Part of Sn 5p lies far down, among the s bands, which pull its lower mark down to −9.0 eV, so that isn't given as a value.", "Energies are from the Fermi level, and states are counted down to −12 eV, or −17 for K 3p, Pu 6d, Sn 5s, Sn 5p and Cl 3p. A shell may have gaps between its marks, so its centre is a mean and needn't be a level. Weight in a distant band can pull a mark far out, and the centre too.", "Within 1.5 eV of the Fermi level the density of states, per eV and atom and averaged over about 0.1 eV, is highest (1.59) at −1.10 eV. It stays above half of that from −1.23 to −1.02 eV. Unaveraged, it is under 0.002, as in a gap or a very light band, from about −0.98 to −0.18 eV.", "The remaining notes are on the crystal's structure and ground state.", "The magnetic order is undecided, since the lowest states are too close to rank with confidence.", "The electrons with a U may settle in several states, and this is the lowest that a search found in this cell.", "The ground state's Fermi level lies about 0.1 eV above a gap of about 0.9 eV, with 1 electron between them for every 12 atoms, and about 0.2 eV below a gap of about 0.5 eV, with 1 hole between them for every 12 atoms.", "The crystal comes out as a metal with its U, which suits insulators: a U favours moments, and an order of charges or orbitals that would open a gap can be missed."]}, "run_times": {"this_property": ["r²SCAN+U single point with density of states (12 atoms, 144 k-points, 800-point k-mesh for the density of states, spin-polarised): 4.1 min on 16 vCPUs (Intel Xeon)."]}}